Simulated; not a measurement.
{"material": "amorphous SiO₂/largely crystalline HfO₂ with an oxide layer of 75% Ga and 25% Ge", "family": "dipole layers between amorphous silica and largely crystalline hafnia", "design": {"dopant": "Ge", "codopant": "Ga", "share": 75}, "added_cations_1e14_per_cm2": {"Ga": 5.44, "Ge": 1.81}, "method": "Learned potentials made this structure. NEP89 quenched the two films, and PET-MAD relaxed them, and then, with every mass set to 25 u, melted the middle of the stack at 5000 K, held it at 3200 K for 4.5 ps, cooled it to 1400 K in 9 ps and then to 100 K, and relaxed it. r²SCAN at 500 eV (PAW, Γ point, dipole correction) then relaxed it for up to 12 steps, towards 0.12 eV/Å. Atoms tagged 0 stayed where the potentials put them, and those tagged 2 moved as one body. The undoped stacks' and crystalline oxides' values were calculated beforehand in the DFT code, with the same PAW files. A threshold shift is the vacuum step of a blank, which is the same stack with a layer of HfO₂, less this stack's.", "check_against_measurements": "This method missed its check: for six elements, differences between mean shifts were 0.32 V off, where 0.25 was allowed and predicting no change gives 0.44. That supports a large change's direction, and not its size. The other quantities are unchecked. No measured shift was compared for Ga. No measured shift was compared for Ge.", "limits": "There is no silicon channel, gate metal or fixed charge, and the layer was put at the interface by hand. The potentials have no explicit long-range electrostatics. PET-MAD's energies favour large dipoles more than r²SCAN's do, so it probably exaggerates differences between layers. The slab's free faces can set its gap. The melt's height is fixed by an assumed volume for each oxide, which the added thickness mostly repeats.", "note": "This is one small glass. Its step scatters from glass to glass by 0.6 to 1.2 V, depending on the layer, so only the mean of many is a prediction. A state's shares are as the DFT code divides it among the atoms, and another division would give other shares.", "zero_of_the_shifts": "The blank only adds HfO₂ to HfO₂, which should shift nothing, yet its vacuum step lies 0.26 ± 0.05 V from that of the stack with no layer, for an unknown cause. So the zero of these shifts is unsure by about that much, and those from the blank were mostly more negative than the measured ones.", "threshold_shift_of_all_cells_V": {"mean": 0.175, "standard_error": 0.072, "cells": 128, "mean_from_the_stack_with_no_layer": 0.44}, "r2SCAN": {"vacuum_step_hafnia_less_silica_eV": -2.745, "slab_gap_eV": 3.369, "highest_filled_state_shares": {"Si": 0.04, "O": 0.96, "Hf": 0.0, "Ga": 0.0, "Ge": 0.0}, "lowest_empty_state_shares": {"Si": 0.0, "O": 0.41, "Hf": 0.58, "Ga": 0.01, "Ge": 0.0}, "threshold_shift_V": 2.124, "largest_force_left_eV_per_angstrom": 0.111, "dopants": {"Ga": {"effective_coordination_number": 4.05, "oxygen_bond_angstrom": 1.853, "share_of_its_oxygens_on_Si": 0.48, "share_of_its_oxygens_on_Hf": 0.57}, "Ge": {"effective_coordination_number": 3.97, "oxygen_bond_angstrom": 1.751, "share_of_its_oxygens_on_Si": 0.62, "share_of_its_oxygens_on_Hf": 0.25}}, "Si_O_Si_bridges": 39, "oxygens_on_one_Si": 18, "O_O_bonds": 0}, "structure_from_the_learned_potentials": {"cell_angstrom": [10.5, 10.5, 29.0], "elements": "Si O O Si Si O O O O Si O O O Si O Si O Si O O O O Si O Si Si Si Si O O Si O O O Si Si Si Si O O O O Si O O O Si O O O O O O O O Si O O O O O O O O O Si O Si O Si O Si O O O Hf O O Hf O Hf Hf Hf O O Hf Hf O Hf O O O Hf O Hf O O O O O Hf Hf O O Hf O Hf O O O O O O Hf Hf O O Hf O O O O O Hf O Hf O O O Hf O Hf O O O Hf Hf O O Hf O O O O O O O O O O Ga O O Ga O Ge O O Ga Ga Ga Ga O O Ge", "tags": "011110101110101011011100011100110011010010000101001111111101111000100001212211212121211222211211112122212211112111122122121122222212211212112121111111111111111111111", "positions_angstrom": [[6.169, 8.598, 8.558], [0.153, 9.771, 11.894], [9.659, 2.963, 10.07], [9.995, 9.514, 10.42], [7.489, 4.629, 13.108], [3.147, 6.063, 6.799], [0.943, 4.141, 11.623], [7.966, 6.501, 6.056], [5.776, 8.495, 10.114], [7.263, 0.263, 14.52], [7.607, 0.708, 18.5], [3.481, 0.656, 8.219], [6.504, 5.315, 12.046], [1.668, 5.991, 7.489], [5.878, 10.476, 13.803], [1.436, 3.488, 6.19], [1.115, 7.942, 13.929], [1.382, 8.953, 12.594], [7.749, 8.847, 8.75], [9.98, 2.155, 15.124], [4.94, 1.449, 10.209], [1.616, 7.731, 11.499], [9.06, 3.06, 6.536], [9.16, 4.525, 7.18], [2.323, 1.757, 8.407], [10.047, 3.312, 11.636], [5.943, 5.481, 10.572], [1.834, 7.967, 9.898], [2.502, 4.258, 5.177], [5.231, 5.897, 5.399], [8.283, 7.463, 9.481], [6.757, 3.301, 13.66], [0.892, 1.212, 8.928], [1.892, 6.64, 8.969], [4.485, 7.928, 10.869], [9.876, 1.152, 13.767], [6.396, 6.218, 6.543], [2.086, 6.587, 14.279], [6.425, 4.864, 7.48], [9.197, 1.808, 7.569], [8.038, 9.521, 15.263], [5.918, 7.503, 7.399], [6.14, 3.351, 6.903], [2.119, 2.193, 6.854], [5.834, 2.175, 7.973], [2.981, 2.923, 9.362], [3.899, 4.96, 5.826], [7.167, 6.297, 9.811], [10.445, 3.09, 5.595], [4.702, 3.563, 6.154], [3.322, 8.594, 9.928], [3.69, 3.28, 11.88], [8.859, 4.155, 12.327], [10.39, 1.954, 12.472], [4.58, 8.231, 12.429], [4.264, 2.948, 10.398], [5.432, 4.035, 10.016], [9.289, 0.36, 9.846], [7.493, 2.953, 6.021], [4.561, 6.33, 10.587], [9.095, 8.154, 10.698], [0.688, 8.998, 9.406], [2.581, 9.976, 12.935], [9.209, 6.753, 8.387], [0.376, 6.528, 6.569], [5.028, 0.92, 8.637], [8.322, 0.848, 13.45], [9.854, 1.72, 9.052], [5.696, 10.062, 8.137], [9.309, 6.097, 6.939], [1.32, 4.409, 7.55], [3.698, 0.925, 16.233], [7.328, 10.066, 22.005], [7.345, 8.71, 18.34], [2.074, 2.33, 23.771], [5.578, 3.702, 22.296], [7.148, 3.285, 18.057], [1.862, 8.7, 19.686], [3.83, 6.286, 23.398], [4.413, 0.779, 17.706], [2.078, 3.7, 22.298], [5.772, 9.957, 18.596], [9.077, 8.952, 22.298], [2.199, 1.066, 19.351], [5.58, 5.14, 23.822], [7.214, 2.268, 19.756], [0.314, 7.034, 19.8], [7.326, 7.54, 21.814], [0.33, 6.287, 23.398], [0.325, 7.539, 21.814], [9.077, 7.582, 23.771], [5.618, 6.197, 19.818], [1.332, 10.087, 18.299], [5.579, 10.39, 23.821], [2.29, 4.784, 18.448], [7.08, 1.487, 15.68], [0.756, 6.175, 18.028], [9.056, 3.096, 20.202], [2.075, 7.58, 23.773], [10.325, 0.274, 19.574], [2.077, 8.951, 22.3], [7.329, 6.287, 23.397], [3.822, 7.539, 21.815], [10.008, 9.644, 17.361], [0.328, 1.038, 23.396], [0.328, 10.065, 22.008], [0.309, 2.204, 19.689], [3.834, 5.99, 18.008], [1.694, 8.729, 16.764], [8.996, 4.423, 16.396], [0.324, 2.289, 21.812], [4.292, 8.537, 17.837], [10.071, 2.111, 17.85], [8.577, 2.531, 16.731], [7.495, 7.077, 19.587], [9.078, 10.39, 23.822], [3.821, 2.289, 21.812], [5.598, 4.754, 18.181], [0.329, 4.816, 22.008], [2.078, 10.389, 23.822], [1.993, 3.478, 20.062], [5.575, 2.332, 23.767], [2.206, 6.158, 20.076], [3.904, 7.303, 19.624], [2.08, 5.139, 23.823], [3.828, 1.038, 23.396], [9.075, 2.332, 23.767], [3.828, 4.815, 22.008], [5.575, 7.581, 23.77], [9.078, 3.703, 22.296], [3.401, 7.203, 15.116], [7.328, 1.038, 23.394], [3.827, 10.065, 22.008], [2.09, 1.096, 16.516], [4.291, 2.07, 15.328], [5.577, 8.953, 22.297], [3.893, 2.098, 19.615], [7.323, 2.291, 21.811], [5.582, 3.517, 20.114], [9.882, 8.832, 15.538], [9.079, 5.14, 23.822], [9.171, 8.528, 20.109], [7.329, 4.818, 22.006], [2.727, 5.674, 13.112], [5.355, 8.794, 20.16], [1.259, 3.889, 16.995], [5.538, 0.947, 19.97], [9.126, 6.005, 19.836], [1.136, 5.664, 15.124], [3.926, 9.913, 15.492], [4.31, 9.708, 13.416], [0.095, 10.322, 14.351], [7.755, 5.76, 14.222], [10.479, 5.541, 16.474], [9.292, 7.004, 16.101], [3.339, 8.428, 16.331], [3.894, 3.449, 18.158], [7.08, 6.139, 17.756], [5.814, 2.997, 15.129], [7.676, 5.76, 16.017], [8.845, 9.845, 18.784], [1.272, 2.626, 15.669], [2.027, 2.992, 14.087], [5.942, 4.519, 16.154], [2.312, 3.997, 12.716]]}, "structure_after_r2SCAN": {"cell_angstrom": [10.5, 10.5, 29.0], "elements": "Si O O Si Si O O O O Si O O O Si O Si O Si O O O O Si O Si Si Si Si O O Si O O O Si Si Si Si O O O O Si O O O Si O O O O O O O O Si O O O O O O O O O Si O Si O Si O Si O O O Hf O O Hf O Hf Hf Hf O O Hf Hf O Hf O O O Hf O Hf O O O O O Hf Hf O O Hf O Hf O O O O O O Hf Hf O O Hf O O O O O Hf O Hf O O O Hf O Hf O O O Hf Hf O O Hf O O O O O O O O O O Ga O O Ga O Ge O O Ga Ga Ga Ga O O Ge", "tags": "011110101110101011011100011100110011010010000101001111111101111000100001212211212121211222211211112122212211112111122122121122222212211212112121111111111111111111111", "positions_angstrom": [[6.169, 8.598, 8.558], [0.117, 9.725, 11.911], [9.616, 2.943, 10.08], [9.972, 9.501, 10.42], [7.356, 4.491, 13.096], [3.147, 6.063, 6.799], [0.851, 4.052, 11.688], [7.966, 6.501, 6.056], [5.761, 8.495, 10.113], [7.186, 0.086, 14.502], [7.383, 0.37, 18.577], [3.481, 0.656, 8.219], [6.435, 5.268, 12.042], [1.668, 5.991, 7.489], [5.77, 10.359, 13.833], [1.436, 3.488, 6.19], [0.994, 7.806, 13.91], [1.305, 8.851, 12.604], [7.749, 8.847, 8.75], [9.874, 2.025, 15.1], [4.94, 1.429, 10.211], [1.555, 7.66, 11.495], [9.06, 3.06, 6.536], [9.16, 4.525, 7.18], [2.323, 1.757, 8.407], [9.96, 3.224, 11.663], [5.927, 5.454, 10.548], [1.811, 7.949, 9.906], [2.502, 4.258, 5.177], [5.231, 5.897, 5.399], [8.274, 7.451, 9.478], [6.592, 3.149, 13.582], [0.892, 1.212, 8.928], [1.892, 6.64, 8.969], [4.476, 7.893, 10.849], [9.774, 1.008, 13.747], [6.396, 6.218, 6.543], [1.94, 6.425, 14.239], [6.425, 4.864, 7.48], [9.197, 1.808, 7.569], [7.94, 9.326, 15.222], [5.918, 7.503, 7.399], [6.14, 3.351, 6.903], [2.119, 2.193, 6.854], [5.834, 2.175, 7.973], [2.978, 2.92, 9.359], [3.899, 4.96, 5.826], [7.164, 6.286, 9.828], [10.445, 3.09, 5.595], [4.702, 3.563, 6.154], [3.288, 8.596, 9.979], [3.658, 3.21, 11.876], [8.753, 4.031, 12.364], [10.29, 1.846, 12.475], [4.549, 8.125, 12.423], [4.256, 2.92, 10.394], [5.415, 4.006, 10.007], [9.289, 0.356, 9.852], [7.493, 2.953, 6.021], [4.55, 6.309, 10.523], [9.074, 8.142, 10.702], [0.673, 8.991, 9.422], [2.502, 9.844, 13.019], [9.209, 6.753, 8.387], [0.376, 6.528, 6.569], [5.028, 0.92, 8.637], [8.23, 0.679, 13.422], [9.854, 1.72, 9.052], [5.696, 10.062, 8.137], [9.309, 6.097, 6.939], [1.32, 4.409, 7.55], [3.563, 0.696, 16.255], [7.105, 9.701, 22.017], [7.131, 8.404, 18.352], [1.851, 1.966, 23.782], [5.355, 3.337, 22.307], [6.994, 2.999, 18.075], [1.638, 8.376, 19.716], [3.607, 5.921, 23.41], [4.227, 0.507, 17.75], [1.855, 3.336, 22.309], [5.56, 9.655, 18.649], [8.854, 8.587, 22.31], [1.992, 0.747, 19.377], [5.357, 4.775, 23.833], [7.007, 1.957, 19.756], [0.1, 6.704, 19.802], [7.103, 7.175, 21.826], [0.107, 5.922, 23.41], [0.102, 7.174, 21.825], [8.854, 7.217, 23.783], [5.413, 5.85, 19.811], [1.135, 9.773, 18.338], [5.356, 10.026, 23.832], [2.101, 4.485, 18.434], [7.018, 1.316, 15.655], [0.577, 5.924, 18.015], [8.84, 2.764, 20.236], [1.852, 7.216, 23.785], [10.11, -0.044, 19.581], [1.854, 8.586, 22.311], [7.106, 5.922, 23.409], [3.599, 7.174, 21.826], [9.824, 9.368, 17.366], [0.105, 0.673, 23.407], [0.105, 9.7, 22.019], [0.101, 1.876, 19.707], [3.637, 5.691, 17.999], [1.509, 8.524, 16.724], [8.846, 4.259, 16.437], [0.101, 1.924, 21.823], [4.053, 8.264, 17.878], [9.903, 1.868, 17.867], [8.473, 2.375, 16.704], [7.271, 6.77, 19.586], [8.855, 10.025, 23.833], [3.598, 1.924, 21.824], [5.417, 4.436, 18.136], [0.106, 4.451, 22.02], [1.855, 10.024, 23.834], [1.776, 3.156, 20.056], [5.352, 1.967, 23.778], [1.998, 5.827, 20.076], [3.706, 6.96, 19.624], [1.858, 4.774, 23.835], [3.605, 0.673, 23.408], [8.852, 1.967, 23.779], [3.605, 4.45, 22.02], [5.352, 7.217, 23.781], [8.855, 3.338, 22.307], [3.238, 6.986, 15.131], [7.106, 0.674, 23.406], [3.604, 9.7, 22.02], [1.962, 0.899, 16.492], [4.21, 1.814, 15.362], [5.354, 8.588, 22.309], [3.691, 1.784, 19.61], [7.1, 1.926, 21.823], [5.367, 3.178, 20.128], [9.79, 8.64, 15.498], [8.856, 4.776, 23.833], [8.96, 8.205, 20.115], [7.106, 4.453, 22.017], [2.651, 5.551, 13.094], [5.168, 8.434, 20.184], [1.11, 3.699, 16.906], [5.314, 0.619, 20.022], [8.902, 5.692, 19.821], [0.933, 5.491, 15.007], [3.822, 9.68, 15.533], [4.231, 9.558, 13.436], [-0.015, 10.194, 14.386], [7.593, 5.572, 14.261], [10.35, 5.349, 16.414], [9.156, 6.824, 16.092], [3.165, 8.212, 16.331], [3.698, 3.153, 18.167], [6.869, 5.884, 17.752], [5.695, 2.771, 15.061], [7.549, 5.602, 16.04], [8.64, 9.519, 18.771], [1.196, 2.421, 15.6], [2.027, 2.846, 14.075], [5.791, 4.245, 16.154], [2.261, 3.869, 12.706]]}, "run_times": ["melt and quench of 2 cells with the learned potential PET-MAD, 64 runs (165 atoms): 2,608 to 5,691 s each on 4 vCPUs (AMD EPYC, Intel Xeon).", "r²SCAN relaxation, 128 runs (165 atoms): 103 to 816 s each on 16 vCPUs (AMD EPYC, Intel Xeon).", "HSE06 single point, 4 runs (165 atoms): 396 to 759 s each on 16 vCPUs (AMD EPYC)."]}